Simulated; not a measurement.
{"formula": "RbYMo2O8", "space_group": "P-3m1", "property": "spin–orbit splittings at the band edges", "method": {"name": "r²SCAN with spin–orbit coupling", "program": "dft", "known_error": "In our tests on 11 semiconductors with no atom heavier than tellurium, r²SCAN's split-off energies were typically 5% under the measured ones (in Carrier and Wei, arXiv:cond-mat/0403409), while its gaps are usually too narrow, and its spin splittings have had only one test against measurement (Sakano et al., arXiv:1205.3005)."}, "notes": ["The bands, and so the gap, were made self-consistent with spin–orbit coupling, with no atom moved.", "The crystal has an inversion, which with time reversal keeps every level twofold, so no band's spins are split.", "The remaining notes are on the crystal's structure and ground state.", "In a wide-gap oxide of Ti, V, Nb, Ta, Mo or W, the gap in r²SCAN is typically 0 to 15% below the measured edge of absorption, by our tests."], "values": {"r²SCAN_gap_without_the_coupling_eV": 4.48, "r²SCAN_gap_with_the_coupling_eV": 4.46, "valence_top_at": "M", "conduction_bottom_at": "Γ", "valence_spin_splitting_meV": 0, "valence_spin_splitting_coefficient_α_eV_Å": 0, "conduction_spin_splitting_meV": 0, "conduction_spin_splitting_coefficient_α_eV_Å": 0}, "structure": {"cell": {"a": 5.971, "c": 7.714}, "sites": [["Rb", "1a", 0, 0, 0], ["Y", "1b", 0, 0, 0.5], ["Mo", "2d", "1/3", "2/3", 0.2455], ["O", "2d", "1/3", "2/3", 0.0224], ["O", "6i", 0.1704, 0.8296, 0.3201]], "relaxed_in": "r²SCAN", "starting_structure": "a calculated one from the Alexandria database"}, "ground_state": {"method": "r²SCAN", "program": "dft", "energy_above_hull_meV_per_atom": 28, "magnetic_order": "none"}, "notes_on_the_results": {"notes": ["Without the coupling, neither edge is a threefold level that lies clear of the other bands, so no split-off energy is given.", "The remaining notes are on the crystal's structure and ground state.", "The crystal lies 28 meV per atom above another structure of this formula, one from the Materials Project in space group Pbcn."]}, "run_times": {"this_property": ["r²SCAN+SOC single point with band energies (12 atoms, 36 k-points, with a search for the band edges over many further k-points): 10 s on 16 vCPUs (Intel Xeon)."]}}